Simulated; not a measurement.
{"formula": "Ba2GdO3Br", "space_group": "P4/nmm", "property": "Mössbauer parameters", "of": {"nucleus": "155Gd"}, "method": {"name": "r²SCAN", "program": "dft", "known_error": "In our tests its isomer shifts missed 17 measured ones by 0.02 mm/s on average, of a range of 0.7."}, "notes": ["The parameters are for atoms at rest. Velocities are for the γ ray of 86.5 keV. The coupling is eQVzz, for the ground level's tabulated quadrupole moment Q of +1270 mb (Stone, IAEA, INDC(NDS)-0833, 2021).", "The isomer shift is against a source in SmPd₃, from the density at the nucleus by a straight line that is fitted to the measured shifts of 17 sites. Thirteen of those sites are in closely related silicides, and none is in an oxide. In our tests on three metals, Vzz was 0.4 to 1.6 times the measured one.", "Spin–orbit coupling is left out, which can move the gradients at and beside Gd. In our tests it moved some heavy elements' by next to nothing, and Bi's in Bi₂Se₃ by over half.", "The gradients are those of the magnetic state, whose order, uneven filling of the orbitals or slight distortion can give a site a gradient or an asymmetry that the structure's symmetry forbids.", "The remaining notes are on the crystal's structure and ground state.", "The gap in r²SCAN is typically 20 to 30% too narrow, by our tests.", "r²SCAN can choose the wrong magnetic order, or give one to a crystal that really has none."], "values": {"sites": {"Gd": {"isomer_shift_mm_per_s": 0.39, "quadrupole_coupling_mm_per_s": 10.56, "Vzz_1e21_V_per_m2": 24.0, "asymmetry": 0, "Vzz_axis": "along c (towards a neighbouring O)"}}}, "structure": {"origin_choice": 2, "cell": {"a": 4.468, "c": 15.28}, "sites": [["Ba", "2c", 0.25, 0.25, 0.0924], ["Ba", "2c", 0.25, 0.25, 0.3426], ["Gd", "2c", 0.25, 0.25, 0.7883], ["O", "2c", 0.25, 0.25, 0.9307], ["O", "4f", 0.75, 0.25, 0.2348], ["Br", "2c", 0.25, 0.25, 0.5758]], "relaxed_in": "r²SCAN", "starting_structure": "a guess, made by putting other elements into another crystal's structure, and relaxing or resizing it with learned potentials"}, "ground_state": {"method": "r²SCAN", "program": "dft", "energy_above_hull_meV_per_atom": 5, "magnetic_order": "antiferromagnetic"}, "notes_on_the_results": {"notes": ["No hyperfine field is given, since in our tests at Eu and Gd its contact part was 3 to 8 times the whole measured field."]}, "run_times": {"this_property": ["r²SCAN single point with electric field gradients (28 atoms, 72 k-points, spin-polarised): 70 s on 16 vCPUs (Intel Xeon)."]}}